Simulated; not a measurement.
{"formula": "Sr4CaMg2", "space_group": "R-3m", "property": "optical response and colour of a metal", "method": {"name": "r²SCAN", "program": "dft", "known_error": "In our tests on 21 metals, its reflectance near 633 nm missed the measured one by 4 percentage points in the median, but by 19 to 28 in copper, TiN and AuAl₂, and in an earlier test by 38 in VN."}, "notes": ["The spectrum is that of independent particles, without local fields or spin–orbit coupling. The free electrons' damping isn't calculated, but taken as 0.1 eV. The transitions between bands are smeared by 0.1 eV, and their lifetimes, which would smooth peaks and dips, are left out.", "A reflectance is a flat surface's at normal incidence, and the colour is that of its mirror reflection in daylight. They and ε are means over polarisations. The film is free-standing and has that mean ε, and the sunlight is AM1.5G. The sphere is far smaller than the wavelength, and a value for a range is a mean over photon energy.", "The lowest plasmon is taken as the first energy at which ε₁ rises through zero with an ε₂ under 2, or under 5 if that zero is sharp. The strongest peak of energy loss can lie far higher. Over 8 eV ε₁ often grazes zero, so the plasmon can be many eV wide, and another zero could have counted. Its energy hasn't been tested against measurement."], "structure": {"cell": {"a": 6.202, "c": 27.063}, "sites": [["Sr", "6c", 0, 0, 0.1419], ["Sr", "6c", 0, 0, 0.4084], ["Ca", "3a", 0, 0, 0], ["Mg", "6c", 0, 0, 0.2741]], "relaxed_in": "r²SCAN", "starting_structure": "a calculated one from the Alexandria database"}, "values": {"unscreened_plasma_energy_of_free_electrons_eV": 2.68, "least_unscreened_plasma_energy_over_polarisations_eV": 2.4, "polarisation_of_plasmon_and_onset": "along c", "lowest_plasmon_eV": 8.52, "interband_onset_eV": null, "reflectance_percent": {"450 nm": 52, "550 nm": 61, "633 nm": 70, "650 nm": 70}, "permittivity_at_633_nm": {"ε1": -7.6, "ε2": 5.5}, "interband_ε2": {"0.5 eV": 76, "0.75 eV": 37, "1 eV": 22, "1.25 eV": 14, "1.5 eV": 9.6, "2 eV": 5.1, "3 eV": 3.4, "5 eV": 2.1}, "plasmonic_quality_−ε1/ε2_at_633_nm": 1.4, "colour_CIELAB": {"L*": 83, "a*": 1, "b*": 9, "C*": 9}, "sunlight_absorbed_by_an_opaque_piece_percent": 31, "daylight_through_a_10_nm_film_percent": 57, "width_of_hyperbolic_range_eV": 0.0, "absorption_of_a_small_sphere_in_water_um2_per_um3": {"400 to 700 nm": 56, "700 to 1350 nm": 6.9}, "mean_interband_ε2_from_800_to_2500_nm": 27}, "ground_state": {"method": "r²SCAN", "program": "dft", "energy_above_hull_meV_per_atom": 84, "magnetic_order": "none"}, "notes_on_the_results": {"notes": ["The free electrons' plasma energy is 2.68 eV (2.4 across c and 3.2 along c). The plasmon is given for light polarised along c, where the crystal conducts best. With the transitions between bands, the lowest plasmon lies at 8.52 eV, where that polarisation's ε₁ rises through zero and ε₂, with the free electrons' part, is 0.26.", "For light polarised along c, the ε₂ of the transitions between bands is already over 1 at 0.3 eV, the lowest energy that is looked at, so no onset is given. A clear window, in which it stays under 1 just above the plasmon, is looked for only where the plasmon lies under 5 eV.", "At 633 nm, by axis, ε is −7.1 + 6.5i across c and −8.5 + 3.5i along c. Depending on the polarisation, it reflects 65% across c and 79% along c, a contrast of 14 points.", "Between 0.5 and 5 eV, a small sphere of it in water absorbs with its most prominent peak at 2.60 eV, where its cross-section for each volume is 89 μm² per μm³ and ε is −3.3 + 1.8i for the polarisation that absorbs most. By 5 eV that cross-section has risen further, to 108. The sphere's plasmon needs ε₁ near −3.5 and a small ε₂."]}, "run_times": {"this_property": ["r²SCAN single point with independent-particle optics (7 atoms, 196 k-points, 140 bands, k·p interpolation between the k-points): 76 s on 4 vCPUs (AMD EPYC)."]}}